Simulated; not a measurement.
{"formula": "Tm4Ni2InGe4", "space_group": "C2/m", "property": "surface energy and work function", "of": {"face": "(1 0 0)", "termination": "half a plane of In, with Ge at 0.94 Å beneath it as cut"}, "method": {"name": "r²SCAN on a slab", "program": "our DFT code", "known_error": "In our r²SCAN tests, work functions were 0.2 eV too low on average and up to 0.7 (37 faces of 16 crystals), and five elements' mean surface energies within 21% of measurement; compounds' are untested."}, "notes": ["The surface stress is rough: in our test on one face of a metal, it went from 0.8 to 1.9 N/m with the mesh and the thickness.", "The cut leaves half of one plane on each side, and a face that ends in a whole plane can have very different values.", "The cut breaks 13.8 Tm–Ge (3.11 Å), 13.8 Tm–In (3.29 to 3.36 Å), 6.9 In–Ge (2.81 to 3.06 Å), 3.5 Ge–Ge (2.48 Å) and 3.5 Tm–Tm (3.59 Å) bonds per nm², for the two new faces together.", "The slab is bare and stoichiometric. A learned potential (PET-OMat) chose its cut and starting positions, from which r²SCAN relaxed it. A reconstruction may have been missed, and no other thickness was tried.", "The remaining notes are on the crystal's structure and ground state.", "Tm is calculated as trivalent, with its 4f electrons held in the core, so their moment and levels are left out. Its PAW file is pslibrary's, regenerated with an added f projector that was set by agreement with VASP."], "structure": {"cell": {"a": 15.249, "b": 4.169, "c": 6.929, "beta": 108.68}, "sites": [["Tm", "4i", 0.3442, 0, 0.0623], ["Tm", "4i", 0.4072, 0, 0.6071], ["Ni", "4i", 0.2166, 0, 0.6455], ["In", "2a", 0, 0, 0], ["Ge", "4i", 0.065, 0, 0.6631], ["Ge", "4i", 0.2031, 0, 0.2698]], "relaxed_in": "r²SCAN", "starting_structure": "a measured one from the Crystallography Open Database", "slab": {"atoms": 44, "thickness_A": 14.4, "surface_cell": {"a": 4.17, "b": 13.86, "gamma": 90.0}}}, "values": {"surface_energy_J_per_m2": 1.27, "work_function_eV": 4.24, "tensile_surface_stress_averaged_over_directions_N_per_m": 1.2, "outer_atoms_move_out_from_slab_middle_A": {"In": -0.14}}, "ground_state": {"method": "r²SCAN", "program": "our DFT code", "energy_above_hull_meV_per_atom": 0, "magnetic_order_without_4f_moments": "none"}, "notes_on_the_results": {"notes": ["Another cut of this face gives 1.3 J/m², as the mean of its two sides."]}, "run_times": {"this_property": ["The learned potential PET-OMat, first guess at the structure, which DFT may not use (11 atoms): 10 s on 4 vCPUs (AMD EPYC).", "The learned potential PET-OMat, screening and relaxations of candidate slabs, 3 runs (at most 112 atoms): from 29 s (1 face) to 3.2 min (15 faces) on 16 vCPUs, summing to 4.7 min.", "Our DFT code, r²SCAN relaxation in a fixed cell, 4 runs (cell with vacuum): from 72 s (33 atoms, 27 k-points, 8 steps) to 2.4 min (55 atoms, 18 k-points, 7 steps) on 16 vCPUs (Intel Xeon), summing to 6.9 min.", "Our DFT code, r²SCAN single point, 8 runs: from 19 s (11 atoms, 1,024 k-points) to 1.8 min (22 atoms, 104 k-points, cell with vacuum) on 16 vCPUs, summing to 11 min.", "Together these used 6.0 vCPU-hours.", "These runs were for 4 cuts of its faces together."]}}